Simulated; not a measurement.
{"formula": "Cu2CdGeSe4", "space_group": "Pmn2_1", "property": "refractive index and optical absorption", "method": {"name": "r²SCAN by independent particles, moved to HSE06's gap, without excitons, local fields, phonons or spin–orbit coupling", "program": "dft", "known_error": "In our tests on 54 crystals with direct gaps over 1.2 eV, it missed the refractive index measured below the gap by 3% on average, while Abbe numbers were about a quarter too high, and absorption near the edge was often only half the measured."}, "notes": ["The onsets share the error of HSE06's gap. In our tests on 80 compounds of Cu or Ag, HSE06 missed the measured gap by 0.35 eV on average, and was usually too narrow.", "The remaining notes are on the crystal's structure and ground state.", "r²SCAN puts Cu's and Ag's filled d levels too high, so such a compound's gap is typically 0.6 to 1.1 eV too narrow, and can close."], "caution": "Some of these results are doubtful; see the notes after them.", "structure": {"cell": {"a": 8.102, "b": 6.891, "c": 6.62}, "sites": [["Cu", "4b", 0.2486, 0.1723, 0], ["Cd", "2a", 0, 0.3446, 0.4961], ["Ge", "2a", 0, 0.6745, 0.995], ["Se", "2a", 0, 0.3389, 0.8984], ["Se", "2a", 0, 0.7048, 0.3575], ["Se", "4b", 0.2336, 0.8463, 0.8627]], "relaxed_in": "r²SCAN", "starting_structure": "a calculated one from the Open Quantum Materials Database"}, "values": {"refractive_index_at_long_wavelengths": 2.99, "electronic_permittivity": 8.92, "refractive_index_at_589_nm": 3.34, "refractive_index_at_589_nm_by_polarisation": {"along a": 3.12, "along b": 3.62, "along c": 3.26}, "birefringence_at_long_wavelengths": 0.149, "birefringence_at_589_nm": 0.502, "abbe_number": null, "onset_of_direct_absorption_at_1_per_μm_eV": 1.0, "onset_above_band_gap_eV": 0.06, "onset_of_direct_absorption_at_10_per_μm_eV": 2.06, "direct_absorption_at_589_nm_per_μm": 12, "efficiency_of_an_ideal_solar_cell_0.5_μm_thick_by_direct_absorption_percent": 29.1}, "ground_state": {"method": "r²SCAN", "program": "dft", "energy_above_hull_meV_per_atom": 6, "magnetic_order": "none"}, "notes_on_the_results": {"notes": ["Every transition is moved up by 0.73 eV, which makes the least direct gap 0.94 eV, as in HSE06. That is also its band gap.", "The transition across r²SCAN's least direct gap, at Γ, is allowed: its Kane energy 2|p|²/m is 1.41 eV, as a mean over polarisations (4.2 along a, 0.00 along b and 0.00 along c). Another strong transition lies only 0.10 eV higher, and isn't counted.", "Some polarisation reaches 1 per μm at 0.95 eV, and at 1.06 eV all of them do, a spread of 0.12 eV. By axis, it is first reached at 0.95 eV along a, 1.03 eV along b and 1.06 eV along c.", "Up to 8 eV, the mean ε₂, smoothed, has peaks of 5.6 at 2.7 eV, 8.3 at 4.6 eV and 8.4 at 6.2 eV.", "Light of 589 nm lies above the direct gap, so the index there is the real part of a complex one, which we haven't tested and which can change fast with the wavelength. The mean index doesn't rise from 656 nm to 486, where it is 3.19 and 3.13, so it has no Abbe number.", "Sunlight (AM1.5G) offers 51.5 mA/cm² above the band gap of 0.94 eV, of which a film 500 nm thick on a mirror, with no reflection at its front, absorbs 48.6. With only the radiative loss of a perfect absorber with that gap, a film's efficiency would be 29.1%. That is as uncertain as the absorption near the edge.", "The shift exceeds the gap that it corrects, so the strength of the absorption near the edge is uncertain.", "Spin–orbit coupling, which is left out, narrows the least direct gap by 0.07 eV, and may move the onsets by as much."]}, "run_times": {"this_property": ["HSE06 single point with band energies, 2 runs (16 atoms, 54 k-points): 81 s (bands at 3 k-points) and 2.2 min (bands at 4 k-points) on 16 vCPUs (AMD EPYC).", "HSE06 single point (16 atoms, 54 k-points): 3.6 min on 16 vCPUs (AMD EPYC).", "r²SCAN single point with independent-particle optics, 2 runs (16 atoms, 96 k-points): 72 s (1 k-point for the optics, 21 empty bands) and 32 min (69 empty bands) on 4 vCPUs (AMD EPYC).", "Together these used 4.1 vCPU-hours."]}}